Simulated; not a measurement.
{"material": "amorphous SiO₂/largely crystalline HfO₂ with an oxide layer of 75% In and 25% Mg", "family": "dipole layers between amorphous silica and largely crystalline hafnia", "design": {"dopant": "Mg", "codopant": "In", "share": 75}, "added_cations_1e14_per_cm2": {"In": 5.44, "Mg": 1.81}, "method": "Learned potentials made this structure. NEP89 quenched the two films, and PET-MAD relaxed them, and then, with every mass set to 25 u, melted the middle of the stack at 5000 K, held it at 3200 K for 4.5 ps, cooled it to 1400 K in 9 ps and then to 100 K, and relaxed it. r²SCAN at 500 eV (PAW, Γ point, dipole correction) then relaxed it for up to 12 steps, towards 0.12 eV/Å. Atoms tagged 0 stayed where the potentials put them, and those tagged 2 moved as one body. The undoped stacks' and crystalline oxides' values were calculated beforehand in the DFT code, with the same PAW files. A threshold shift is the vacuum step of a blank, which is the same stack with a layer of HfO₂, less this stack's.", "check_against_measurements": "This method missed its check: for six elements, differences between mean shifts were 0.32 V off, where 0.25 was allowed and predicting no change gives 0.44. That supports a large change's direction, and not its size. The other quantities are unchecked. No measured shift was compared for In.", "limits": "There is no silicon channel, gate metal or fixed charge, and the layer was put at the interface by hand. The potentials have no explicit long-range electrostatics. PET-MAD's energies favour large dipoles more than r²SCAN's do, so it probably exaggerates differences between layers. The slab's free faces can set its gap. The melt's height is fixed by an assumed volume for each oxide, which the added thickness mostly repeats.", "note": "This is one small glass. Its step scatters from glass to glass by 0.6 to 1.2 V, depending on the layer, so only the mean of many is a prediction. A state's shares are as the DFT code divides it among the atoms, and another division would give other shares.", "zero_of_the_shifts": "The blank only adds HfO₂ to HfO₂, which should shift nothing, yet its vacuum step lies 0.26 ± 0.05 V from that of the stack with no layer, for an unknown cause. So the zero of these shifts is unsure by about that much, and those from the blank were mostly more negative than the measured ones.", "threshold_shift_of_all_cells_V": {"mean": -0.276, "standard_error": 0.065, "cells": 128, "mean_from_the_stack_with_no_layer": -0.012}, "r2SCAN": {"vacuum_step_hafnia_less_silica_eV": -1.172, "slab_gap_eV": 3.459, "highest_filled_state_shares": {"Si": 0.0, "O": 0.95, "Hf": 0.04, "Mg": 0.01, "In": 0.0}, "lowest_empty_state_shares": {"Si": 0.04, "O": 0.55, "Hf": 0.05, "Mg": 0.0, "In": 0.36}, "threshold_shift_V": -0.368, "largest_force_left_eV_per_angstrom": 0.068, "dopants": {"In": {"effective_coordination_number": 4.56, "oxygen_bond_angstrom": 2.115, "share_of_its_oxygens_on_Si": 0.45, "share_of_its_oxygens_on_Hf": 0.59}, "Mg": {"effective_coordination_number": 4.75, "oxygen_bond_angstrom": 2.056, "share_of_its_oxygens_on_Si": 0.1, "share_of_its_oxygens_on_Hf": 0.9}}, "Si_O_Si_bridges": 41, "oxygens_on_one_Si": 14, "O_O_bonds": 0}, "structure_from_the_learned_potentials": {"cell_angstrom": [10.5, 10.5, 29.0], "elements": "Si O Si O O O O Si Si Si O Si Si O O O O O Si O O O Si Si O O Si O O Si Si O Si O O O O O Si O O Si O O O O O Si Si O O O O Si Si O O O O O O Si Si O O O O Si O Si O O O Hf Hf O Hf Hf O Hf Hf O O O O O O O O O Hf Hf Hf O O O O O O O Hf Hf Hf Hf O O O O Hf O O O Hf O O Hf O O O O O Hf O O O O O Hf O O O O Hf O Hf Hf Hf Hf O O O O O Hf Mg O In In O O O O In In In O O O Mg In O O O", "tags": "1111100100001101100111010101011000010011100001010010110000011100101110112221112112112111112221111212111212121111121222121121221211121111121112211111111111111111111", "positions_angstrom": [[7.44, 5.611, 9.753], [10.449, 7.877, 10.804], [1.957, 4.398, 10.553], [5.51, 4.33, 17.149], [7.234, 0.611, 9.716], [4.228, 0.771, 5.994], [3.615, 0.023, 8.348], [10.336, 6.399, 10.131], [8.544, 1.323, 6.11], [1.654, 8.799, 6.614], [7.317, 7.693, 6.091], [6.32, 3.353, 6.146], [6.948, 7.516, 11.939], [7.438, 3.992, 9.577], [10.498, 6.438, 8.535], [8.873, 5.878, 10.411], [9.966, 9.566, 12.573], [3.289, 8.769, 6.445], [4.272, 9.977, 6.964], [5.107, 0.035, 11.21], [0.873, 10.307, 17.174], [7.836, 7.265, 13.261], [1.027, 1.058, 5.825], [6.009, 3.4, 9.066], [3.034, 5.487, 8.011], [5.396, 2.398, 10.153], [7.544, 6.204, 6.734], [3.312, 5.279, 10.584], [8.376, 9.32, 7.974], [2.556, 0.541, 13.948], [7.205, 0.095, 15.57], [3.107, 3.1, 7.12], [0.102, 6.146, 6.955], [7.594, 2.522, 5.561], [7.888, 10.376, 5.694], [8.655, 10.235, 14.946], [9.104, 5.886, 6.427], [1.35, 9.315, 8.156], [1.508, 1.627, 11.417], [9.636, 10.267, 9.994], [0.807, 5.447, 10.977], [2.081, 4.222, 7.655], [1.308, 1.248, 7.431], [0.946, 4.78, 6.648], [2.177, 1.953, 5.047], [2.474, 0.732, 12.37], [8.712, 1.345, 7.754], [6.178, 1.132, 10.83], [7.343, 9.203, 6.694], [6.665, 4.953, 6.153], [2.67, 9.462, 14.279], [1.139, 9.95, 5.567], [6.378, 1.086, 14.578], [4.021, 5.851, 9.23], [8.544, 0.18, 8.878], [5.803, 9.532, 7.086], [6.145, 2.661, 7.624], [0.892, 7.412, 6.306], [7.179, 6.339, 8.312], [5.981, 3.518, 13.949], [1.496, 3.784, 9.102], [6.985, 2.309, 13.64], [2.012, 0.276, 8.542], [4.918, 3.121, 5.309], [2.147, 3.119, 11.484], [10.025, 1.533, 5.465], [1.739, 0.87, 9.987], [9.418, 9.105, 11.102], [5.214, 4.791, 8.957], [3.613, 2.255, 5.82], [4.395, 7.4, 9.273], [5.476, 8.06, 12.363], [1.997, 9.355, 22.104], [9.003, 7.684, 23.234], [0.264, 5.247, 21.626], [0.221, 5.78, 19.591], [8.995, 2.367, 21.014], [1.964, 1.377, 16.587], [9.012, 4.258, 22.132], [4.014, 3.962, 18.476], [5.522, 7.782, 19.575], [7.254, 6.439, 23.362], [5.153, 1.978, 19.025], [7.096, 0.848, 20.831], [5.501, 1.291, 22.808], [0.319, 4.959, 15.926], [7.324, 6.038, 19.599], [3.44, 2.728, 17.041], [2.155, 1.404, 19.018], [7.348, 8.689, 19.972], [3.744, 10.456, 22.641], [7.245, 10.455, 22.653], [5.5, 7.692, 23.228], [7.169, 0.756, 17.009], [3.695, 3.418, 20.482], [1.752, 7.411, 17.164], [7.704, 5.822, 15.566], [3.756, 8.878, 23.944], [8.78, 7.229, 17.506], [9.004, 1.288, 22.824], [0.079, 8.57, 17.15], [2.06, 5.868, 15.746], [3.926, 0.309, 18.908], [3.764, 5.25, 21.624], [3.987, 5.855, 19.646], [2.003, 1.292, 22.806], [7.241, 3.396, 20.605], [1.992, 6.785, 21.428], [7.184, 5.548, 17.536], [3.782, 0.854, 20.894], [9.153, 9.595, 18.41], [3.531, 8.509, 19.341], [1.928, 2.248, 20.988], [5.514, 4.264, 22.121], [0.473, 8.222, 19.238], [0.243, 10.454, 22.651], [5.494, 6.784, 21.422], [3.753, 6.437, 23.365], [3.537, 1.553, 14.751], [0.249, 8.874, 23.953], [7.033, 1.707, 12.128], [7.52, 0.129, 18.873], [7.243, 8.876, 23.953], [0.465, 2.41, 17.277], [2.013, 4.262, 22.123], [0.254, 6.433, 23.371], [0.273, 0.861, 20.842], [7.269, 5.248, 21.624], [8.846, 1.648, 19.165], [7.86, 8.625, 11.109], [8.622, 4.222, 17.508], [5.502, 9.356, 22.092], [4.585, 3.225, 15.37], [1.818, 6.655, 13.947], [8.17, 7.689, 15.135], [8.978, 7.634, 19.512], [5.545, 2.372, 21.049], [2.0, 7.687, 23.233], [6.573, 9.041, 15.606], [2.312, 5.023, 17.971], [0.262, 3.352, 20.449], [9.006, 6.78, 21.426], [8.997, 9.351, 22.107], [2.094, 6.968, 19.179], [0.082, 0.829, 18.738], [3.316, 4.53, 14.962], [0.99, 8.344, 13.236], [0.154, 4.281, 18.047], [10.141, 8.026, 15.193], [5.615, 9.698, 18.594], [4.016, 7.145, 15.505], [5.769, 7.149, 17.729], [4.686, 8.679, 16.649], [3.794, 7.608, 13.553], [4.21, 8.833, 10.693], [0.01, 1.723, 11.934], [2.682, 8.193, 11.883], [3.556, 10.42, 16.978], [9.022, 4.221, 15.506], [9.761, 0.991, 13.671], [8.504, 2.68, 14.177], [6.544, 6.283, 10.942], [1.128, 1.021, 14.667]]}, "structure_after_r2SCAN": {"cell_angstrom": [10.5, 10.5, 29.0], "elements": "Si O Si O O O O Si Si Si O Si Si O O O O O Si O O O Si Si O O Si O O Si Si O Si O O O O O Si O O Si O O O O O Si Si O O O O Si Si O O O O O O Si Si O O O O Si O Si O O O Hf Hf O Hf Hf O Hf Hf O O O O O O O O O Hf Hf Hf O O O O O O O Hf Hf Hf Hf O O O O Hf O O O Hf O O Hf O O O O O Hf O O O O O Hf O O O O Hf O Hf Hf Hf Hf O O O O O Hf Mg O In In O O O O In In In O O O Mg In O O O", "tags": "1111100100001101100111010101011000010011100001010010110000011100101110112221112112112111112221111212111212121111121222121121221211121111121112211111111111111111111", "positions_angstrom": [[7.425, 5.573, 9.737], [10.442, 7.808, 10.785], [1.933, 4.31, 10.563], [5.527, 3.774, 17.21], [7.214, 0.579, 9.69], [4.228, 0.771, 5.994], [3.615, 0.023, 8.348], [10.325, 6.333, 10.121], [8.544, 1.323, 6.11], [1.654, 8.799, 6.614], [7.317, 7.693, 6.091], [6.32, 3.353, 6.146], [6.929, 7.42, 11.954], [7.446, 3.955, 9.563], [10.498, 6.438, 8.535], [8.857, 5.834, 10.398], [10.0, 9.384, 12.594], [3.289, 8.769, 6.445], [4.272, 9.977, 6.964], [5.041, -0.05, 11.116], [0.849, 9.742, 17.188], [7.827, 7.01, 13.232], [1.027, 1.058, 5.825], [6.012, 3.358, 9.084], [3.034, 5.487, 8.011], [5.419, 2.361, 10.187], [7.544, 6.204, 6.734], [3.301, 5.169, 10.587], [8.376, 9.32, 7.974], [2.519, 0.236, 13.937], [7.214, -0.31, 15.596], [3.107, 3.1, 7.12], [0.102, 6.146, 6.955], [7.594, 2.522, 5.561], [7.888, 10.376, 5.694], [8.648, 9.878, 14.934], [9.104, 5.886, 6.427], [1.35, 9.315, 8.156], [1.486, 1.515, 11.463], [9.596, 10.22, 10.026], [0.784, 5.372, 10.972], [2.081, 4.222, 7.655], [1.308, 1.248, 7.431], [0.946, 4.78, 6.648], [2.177, 1.953, 5.047], [2.467, 0.588, 12.382], [8.712, 1.345, 7.754], [6.143, 1.035, 10.813], [7.343, 9.203, 6.694], [6.665, 4.953, 6.153], [2.564, 9.142, 14.21], [1.139, 9.95, 5.567], [6.391, 0.741, 14.652], [4.01, 5.792, 9.253], [8.544, 0.18, 8.878], [5.803, 9.532, 7.086], [6.145, 2.661, 7.624], [0.892, 7.412, 6.306], [7.179, 6.339, 8.312], [5.949, 3.167, 14.041], [1.496, 3.746, 9.088], [6.958, 1.979, 13.7], [2.012, 0.276, 8.542], [4.918, 3.121, 5.309], [2.084, 3.027, 11.502], [10.025, 1.533, 5.465], [1.711, 0.826, 9.998], [9.409, 9.028, 11.11], [5.213, 4.746, 8.97], [3.613, 2.255, 5.82], [4.381, 7.337, 9.311], [5.47, 7.968, 12.424], [2.016, 8.696, 22.164], [9.022, 7.025, 23.294], [0.283, 4.588, 21.686], [0.241, 5.134, 19.644], [9.017, 1.721, 21.094], [1.988, 0.806, 16.656], [9.031, 3.599, 22.192], [4.035, 3.382, 18.544], [5.539, 7.15, 19.64], [7.272, 5.78, 23.422], [5.179, 1.328, 19.098], [7.115, 0.202, 20.898], [5.52, 0.633, 22.868], [0.349, 4.502, 15.909], [7.326, 5.419, 19.629], [3.433, 2.188, 17.111], [2.172, 0.759, 19.081], [7.348, 8.073, 20.04], [3.763, 9.797, 22.701], [7.264, 9.797, 22.713], [5.519, 7.033, 23.288], [7.18, 0.229, 17.083], [3.709, 2.781, 20.532], [1.778, 6.866, 17.218], [7.686, 5.425, 15.559], [3.774, 8.219, 24.004], [8.804, 6.641, 17.6], [9.022, 0.629, 22.884], [0.081, 7.994, 17.225], [2.068, 5.446, 15.692], [3.933, -0.335, 18.992], [3.782, 4.592, 21.684], [4.026, 5.234, 19.714], [2.021, 0.633, 22.866], [7.259, 2.75, 20.68], [2.011, 6.126, 21.488], [7.218, 5.024, 17.549], [3.803, 0.217, 20.967], [9.164, 9.005, 18.476], [3.556, 7.894, 19.44], [1.947, 1.597, 21.055], [5.533, 3.605, 22.181], [0.485, 7.601, 19.309], [0.261, 9.795, 22.711], [5.513, 6.125, 21.482], [3.772, 5.778, 23.425], [3.573, 1.088, 14.808], [0.268, 8.215, 24.013], [6.984, 1.457, 12.166], [7.529, -0.46, 18.926], [7.262, 8.218, 24.013], [0.508, 1.846, 17.382], [2.031, 3.603, 22.183], [0.273, 5.774, 23.431], [0.289, 0.202, 20.902], [7.287, 4.589, 21.684], [8.858, 1.049, 19.234], [7.849, 8.554, 11.172], [8.645, 3.698, 17.425], [5.521, 8.698, 22.152], [4.59, 2.762, 15.46], [1.796, 6.299, 13.924], [8.139, 7.285, 15.122], [8.989, 7.03, 19.598], [5.562, 1.717, 21.115], [2.018, 7.028, 23.293], [6.576, 8.629, 15.604], [2.338, 4.478, 18.035], [0.284, 2.695, 20.56], [9.025, 6.122, 21.486], [9.016, 8.692, 22.167], [2.107, 6.343, 19.232], [0.093, 0.256, 18.786], [3.312, 4.059, 15.037], [0.927, 8.0, 13.221], [0.179, 3.748, 17.999], [10.104, 7.583, 15.234], [5.636, 9.082, 18.634], [4.008, 6.752, 15.441], [5.766, 6.582, 17.752], [4.757, 8.158, 16.697], [3.755, 7.326, 13.524], [4.161, 8.718, 10.759], [0.003, 1.558, 12.024], [2.646, 7.919, 11.862], [3.554, 9.851, 17.045], [9.035, 3.864, 15.454], [9.766, 0.716, 13.735], [8.479, 2.347, 14.211], [6.515, 6.224, 10.922], [1.126, 0.718, 14.712]]}, "run_times": ["melt and quench of 2 cells with the learned potential PET-MAD, 64 runs (163 atoms): 2,043 to 5,865 s each on 4 vCPUs (AMD EPYC, Intel Xeon).", "r²SCAN relaxation, 128 runs (163 atoms): 87 to 713 s each on 16 vCPUs (AMD EPYC, Intel Xeon).", "HSE06 single point, 4 runs (163 atoms): 634 to 851 s each on 16 vCPUs (AMD EPYC, Intel Xeon)."]}